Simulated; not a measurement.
{"formula": "LiFeP3O9", "space_group": "P2_12_12_1", "property": "Bader charges", "method": {"name": "r²SCAN+U (U = 2.5 eV on Fe), with Bader's analysis of the density", "program": "our DFT code", "known_error": "In our tests on over 100 crystals, our DFT code's and VASP's mean charges of an element differed by 0.01 e in the median, and by about 0.3 e at most, in perchlorates, where our DFT code's match a calculation with all the electrons."}, "notes": ["Sites are numbered by element in the order of the structure's list, and are given only where an element's atoms differ by 0.05 e or more.", "A Bader charge is not an oxidation state: in a salt it's usually smaller, and in an alloy it also counts how the atoms share the space.", "Our own script averages the atoms' charges, and gives any maximum of the density on a bond between two like atoms of a non-metal or metalloid to those atoms.", "The remaining notes are on the crystal's structure and ground state.", "In our tests on oxides, the gap in r²SCAN with a U missed measured ones by 0.5 eV on average, and was about as often too wide as too narrow.", "r²SCAN+U can choose the wrong magnetic order, or give one to a crystal that really has none."], "caution": "The crystal's structure or ground state is in some doubt; see the notes after the results.", "values": {"mean_charges_e": {"Li": 0.92, "Fe": 1.58, "P": 3.88, "O": -1.57}, "charges_of_unlike_sites_e": {"O1": -1.6, "O2": -1.56, "O3": -1.56, "O4": -1.55, "O5": -1.55, "O6": -1.6, "O7": -1.56, "O8": -1.56, "O9": -1.6}, "mean_basin_volumes_Å3": {"Li": 3.1, "Fe": 9.6, "P": 2.9, "O": 15.2}}, "structure": {"cell": {"a": 8.352, "b": 8.65, "c": 8.751}, "sites": [["Li", "4a", 0.1542, 0.1239, 0.1151], ["Fe", "4a", 0.1266, 0.8562, 0.3404], ["P", "4a", 0.0308, 0.3214, 0.8165], ["P", "4a", 0.1856, 0.4773, 0.3126], ["P", "4a", 0.2009, 0.8086, 0.9373], ["O", "4a", 0.0378, 0.7725, 0.8459], ["O", "4a", 0.088, 0.6086, 0.3706], ["O", "4a", 0.102, 0.8749, 0.5835], ["O", "4a", 0.1194, 0.3836, 0.1829], ["O", "4a", 0.1352, 0.1946, 0.8769], ["O", "4a", 0.1409, 0.4638, 0.7641], ["O", "4a", 0.1589, 0.8641, 0.0927], ["O", "4a", 0.1912, 0.0952, 0.3403], ["O", "4a", 0.2276, 0.3631, 0.4513]], "relaxed_in": "r²SCAN+U (U = 2.5 eV on Fe)", "starting_structure": "a calculated one from the Materials Project"}, "ground_state": {"method": "r²SCAN+U", "program": "our DFT code", "energy_above_hull_meV_per_atom": 0, "magnetic_order": "ferromagnetic", "kind_of_order_is_decided_in_this_method": false}, "notes_on_the_results": {"notes": ["The remaining notes are on the crystal's structure and ground state.", "The magnetic order is undecided, since the lowest states are too close to rank with confidence.", "The gap depends on the order: in r²SCAN+U and on the same k-points, another state, with opposed spins and no net moment, has a gap that is 0.07 eV wider."]}, "run_times": {"this_property": ["Our DFT code, r²SCAN+U single point with Bader charges (56 atoms, 54 k-points, spin-polarised): 3.1 min on 16 vCPUs (AMD EPYC)."]}}